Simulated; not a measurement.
{"formula": "P3N5", "space_group": "C2/c", "property": "electric field gradients and quadrupole couplings", "method": {"name": "r²SCAN", "program": "dft", "known_error": "In our tests on 74 crystals, 83 quadrupole couplings of various elements lay typically 10% from the measured ones, and within 25% four times in five, though small ones can be far off."}, "notes": ["The gradients are for atoms at rest. Vzz is the tensor's principal value of largest size. A coupling is the size of eQVzz/h, for the isotope's tabulated quadrupole moment Q (Stone, IAEA, INDC(NDS)-0833, 2021). A site's number counts its element's sites in the structure's order.", "The remaining notes are on the crystal's structure and ground state.", "A measured crystal that otherwise matches it is reported with a distortion to a lower symmetry, which the calculated one lacks.", "The gap in r²SCAN is typically 20 to 30% too narrow, by our tests."], "caution": "Some of these results are doubtful; see the notes after them.", "values": {"sites": {"P1": {"Vzz_1e21_V_per_m2": -4.9, "asymmetry": 0.56}, "P2": {"Vzz_1e21_V_per_m2": 4.53, "asymmetry": 0.85}, "N1": {"Vzz_1e21_V_per_m2": 7.34, "asymmetry": 0.42, "Vzz_axis": "towards a neighbouring P", "isotope": "14N", "quadrupole_coupling_size_MHz": 3.63, "highest_NQR_line_MHz": 3.1}, "N2": {"Vzz_1e21_V_per_m2": 6.25, "asymmetry": 0.18, "Vzz_axis": "at 17° to its shortest bond (to P)", "isotope": "14N", "quadrupole_coupling_size_MHz": 3.09, "highest_NQR_line_MHz": 2.46}, "N3": {"Vzz_1e21_V_per_m2": -8.17, "asymmetry": 0.04, "Vzz_axis": "at 87° to its shortest bond (to P)", "isotope": "14N", "quadrupole_coupling_size_MHz": 4.04, "highest_NQR_line_MHz": 3.06}}}, "structure": {"cell": {"a": 8.132, "b": 5.863, "c": 9.182, "beta": 115.73}, "sites": [["P", "4e", 0, 0.4825, 0.25], ["P", "8f", 0.134, 0.204, 0.0551], ["N", "4a", 0, 0, 0], ["N", "8f", 0.1315, 0.3612, 0.1914], ["N", "8f", 0.1448, 0.3554, 0.9001]], "relaxed_in": "r²SCAN", "starting_structure": "a calculated one from the Materials Project"}, "ground_state": {"method": "r²SCAN", "program": "dft", "energy_above_hull_meV_per_atom": 0, "magnetic_order": "none"}, "notes_on_the_results": {"notes": ["By Löwdin's projections, N1's p orbital along the axis of Vzz holds 1.32 electrons, and the two across it 1.67 each on average; N2's p orbital along the axis of Vzz holds 1.31 electrons, and the two across it 1.65 each on average; N3's p orbital along the axis of Vzz holds 1.75 electrons, and the two across it 1.37 each on average. These counts move charge from anions to cations, so they compare only between sites with like neighbours, and to about 0.03 electron. In our tests such counts followed large changes of a gradient, but not always those of about 10%.", "Where the asymmetry is near 1, Vzz's sign and axis say little."]}, "run_times": {"this_property": ["r²SCAN single point with electric field gradients (16 atoms, 192 k-points): 5 s on 16 vCPUs (AMD EPYC).", "r²SCAN single point (16 atoms, 192 k-points): 6 s on 16 vCPUs (AMD EPYC).", "Together these used 2.9 vCPU-minutes."]}}